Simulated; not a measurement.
{"formula": "AgRuF6", "space_group": "P-31c", "property": "phonon spectrum", "method": {"name": "harmonic phonons by finite displacements in r²SCAN", "program": "The DFT code for the forces and phonopy 4.13 for the interpolation, with our own scripts for the force constants and sums", "known_error": "In our tests of r²SCAN on magnetic insulators, mostly with a U, the highest optical frequency at Γ, without any longitudinal shift, was typically 1% from the measured one and at worst 35% (17 crystals), and the entropy, which lacks the spins' part, up to 22% too low (4)."}, "notes": ["The force constants are from frozen waves at 6 distinct wavevectors, on a superlattice that is at least 10 Å across.", "Its magnetic state has less symmetry than its space group, as has any distortion that comes with it, which can split modes, and where it makes two kinds of one named point, the softer is listed.", "The LO–TO splitting is from Born charges and ε∞ found by perturbation theory with PBEsol+U, on the crystal as relaxed in PBEsol+U, with a U of 3.5 eV on Ru, so the longitudinal modes and the highest frequency are less sure than the rest.", "The sums over the modes are given whether or not the crystal survives to each temperature, and leave out anharmonicity, thermal expansion and the spins' part.", "An instability between the calculated wavevectors could be missed, as could a weak one to a uniform strain.", "The Debye temperature is that of a Debye spectrum with the same mean frequency, and can lie far from the usual one, which rests on the sound waves.", "The remaining notes are on the crystal's structure and ground state.", "r²SCAN can choose the wrong magnetic order, or give one to a crystal that really has none."], "caution": "Some of these results are doubtful; see the notes after them.", "values": {"has_imaginary_modes": false, "highest_frequency_cm-1": 678, "optical_frequencies_at_gamma_cm-1": [48, 49, 51, 51, 53, 80, 80, 80, 98, 98, 105, 113, 113, 138, 163, 190, 191, 201, 201, 242, 245, 252, 254, 254, 259, 262, 265, 265, 275, 281, 281, 292, 292, 550, 550, 559, 559, 599, 599, 605, 606, 607, 608, 626, 678], "frequencies_at_zone_boundary_cm-1": {"M": [21, 28, 34, 36, 39, 50, 62, 63, 72, 80, 88, 89, 102, 108, 113, 116, 129, 145, 196, 202, 207, 210, 221, 231, 238, 248, 257, 259, 265, 268, 269, 277, 290, 294, 295, 296, 556, 557, 561, 568, 601, 605, 605, 605, 620, 632, 634, 662], "A": [26, 26, 26, 26, 36, 36, 68, 68, 68, 68, 92, 92, 107, 107, 107, 107, 154, 154, 195, 195, 196, 196, 244, 244, 255, 255, 259, 259, 259, 259, 273, 273, 287, 287, 287, 287, 554, 554, 554, 554, 602, 602, 602, 602, 608, 608, 676, 676], "L": [28, 28, 36, 36, 41, 41, 64, 64, 77, 77, 85, 85, 106, 106, 116, 116, 136, 136, 201, 201, 206, 206, 226, 226, 242, 242, 258, 258, 268, 268, 273, 273, 292, 292, 295, 295, 557, 557, 563, 563, 600, 600, 613, 613, 622, 622, 649, 649]}, "dispersion_cm-1": {"(ζ, 0, 0)": {"ζ = 0": [0, 0, 0, 48, 49, 51, 51, 53, 80, 80, 80, 98, 102, 105, 113, 113, 138, 163, 191, 191, 201, 201, 242, 245, 252, 254, 254, 259, 262, 265, 265, 275, 281, 283, 292, 296, 550, 550, 559, 559, 599, 602, 605, 607, 608, 626, 650, 678], "ζ = 1/4*": [15, 28, 33, 36, 39, 41, 60, 66, 70, 82, 87, 93, 101, 108, 110, 113, 143, 147, 194, 197, 204, 206, 231, 235, 244, 253, 257, 259, 264, 265, 267, 276, 288, 289, 295, 295, 554, 554, 558, 561, 602, 602, 609, 611, 617, 621, 656, 657], "ζ = 1/2": [21, 28, 34, 36, 39, 50, 62, 63, 72, 80, 88, 89, 102, 108, 113, 116, 129, 145, 196, 202, 207, 210, 221, 231, 238, 248, 257, 259, 265, 268, 269, 277, 290, 294, 295, 296, 556, 557, 561, 568, 601, 605, 605, 605, 620, 632, 634, 662]}, "(ζ, ζ, 0)": {"ζ = 0": [0, 0, 0, 48, 49, 51, 51, 53, 80, 80, 80, 98, 102, 105, 113, 113, 138, 163, 191, 191, 201, 201, 242, 245, 252, 254, 254, 259, 262, 265, 265, 275, 281, 283, 292, 296, 550, 550, 559, 559, 599, 602, 605, 607, 608, 626, 650, 678], "ζ = 1/3*": [30, 31, 32, 34, 39, 39, 69, 71, 71, 79, 79, 89, 111, 111, 114, 115, 117, 144, 201, 201, 209, 209, 217, 229, 237, 249, 262, 263, 263, 263, 266, 279, 292, 292, 296, 296, 555, 556, 564, 565, 597, 602, 607, 622, 622, 630, 644, 644], "ζ = 1/2": [21, 28, 34, 36, 39, 50, 62, 63, 72, 80, 88, 89, 102, 108, 113, 116, 129, 145, 196, 202, 207, 210, 221, 231, 238, 248, 257, 259, 265, 268, 269, 277, 290, 294, 295, 296, 556, 557, 561, 568, 601, 605, 605, 605, 620, 632, 634, 662]}, "(0, 0, ζ)": {"ζ = 0": [0, 0, 0, 48, 49, 51, 51, 53, 80, 80, 80, 98, 98, 109, 113, 113, 138, 163, 190, 191, 201, 201, 242, 247, 252, 254, 254, 259, 265, 265, 268, 275, 281, 281, 292, 292, 550, 550, 559, 559, 599, 599, 605, 606, 607, 608, 670, 678], "ζ = 1/4*": [13, 13, 19, 39, 39, 48, 59, 60, 76, 76, 83, 101, 102, 103, 111, 112, 144, 161, 192, 192, 199, 200, 243, 246, 253, 256, 256, 257, 263, 263, 270, 275, 283, 283, 291, 291, 551, 551, 557, 557, 600, 600, 605, 605, 607, 608, 672, 678], "ζ = 1/2": [26, 26, 26, 26, 36, 36, 68, 68, 68, 68, 92, 92, 107, 107, 107, 107, 154, 154, 195, 195, 196, 196, 244, 244, 255, 255, 259, 259, 259, 259, 273, 273, 287, 287, 287, 287, 554, 554, 554, 554, 602, 602, 602, 602, 608, 608, 676, 676]}}, "density_of_states": {"bin_width_cm-1": 40, "percent_of_modes": [10, 10, 13, 4, 3, 10, 16, 8, 0, 0, 0, 0, 0, 6, 4, 12, 3]}, "mean_frequency_cm-1": 273, "mean_frequency_by_element_cm-1": {"Ag": 84, "Ru": 279, "F": 303}, "debye_temperature_of_the_mean_frequency_K": 523, "widest_gap_cm-1": 252, "branch_groups": [{"branches": 18, "range_cm-1": [0, 163], "kinetic_energy_percent": {"F": 52, "Ag": 32, "Ru": 16}}, {"branches": 18, "range_cm-1": [190, 298], "kinetic_energy_percent": {"F": 91}}, {"branches": 4, "range_cm-1": [550, 568], "kinetic_energy_percent": {"F": 99}}, {"branches": 8, "range_cm-1": [597, 678], "kinetic_energy_percent": {"F": 78, "Ru": 22}}], "zero_point_energy_meV_per_atom": 50.7, "vibrational_free_energy_meV_per_atom": {"50 K": 50, "100 K": 45, "200 K": 27, "298 K": 1, "600 K": -119, "1000 K": -335}, "vibrational_entropy_J_per_K_mol_atoms": {"50 K": 5.4, "100 K": 11.7, "200 K": 22.1, "298 K": 29.8, "600 K": 45.5, "1000 K": 57.8}, "isochoric_heat_capacity_J_per_K_mol_atoms": {"50 K": 6.7, "100 K": 11.9, "200 K": 17.8, "298 K": 20.7, "600 K": 23.7, "1000 K": 24.5}, "isochoric_specific_heat_at_298_K_J_per_g_K": 0.514, "mean_on_site_force_constant_N_per_m": {"Ag": 63, "Ru": 812, "F": 148}, "rms_displacement_along_one_axis_at_298_K_Å": null, "rms_displacement_along_one_axis_at_0_K_Å": {"Ag": 0.055, "Ru": 0.045, "F": 0.077}, "rms_displacement_by_axis_at_298_K_Å": null}, "structure": {"cell": {"a": 5.176, "c": 10.136}, "sites": [["Ag", "2c", "1/3", "2/3", 0.25], ["Ru", "2b", 0, 0, 0], ["F", "12i", 0.0162, 0.3023, 0.6081]], "relaxed_in": "r²SCAN", "starting_structure": "a calculated one from the Alexandria database"}, "ground_state": {"method": "r²SCAN", "program": "dft", "energy_above_hull_meV_per_atom": 0, "magnetic_order": "antiferromagnetic"}, "notes_on_the_results": {"notes": ["The optical frequencies at Γ are without the shift of the longitudinal modes, which takes none above the highest.", "The zone's boundary is listed only where a wave doubles the cell. The softest mode there has 39% of its kinetic energy on Ag, 32% on F and 29% on Ru.", "In the interpolation, a few waves near zero frequency give 27% of the atoms' mass-weighted mean square displacement when warm. So the displacements at 298 K are unsettled and may be far off, and those at 0 K and the sums at 50 to 200 K are less sure than the rest.", "The forces are those of its calculated antiferromagnetic order at 0 K.", "The dispersion's lines are in the reciprocal axes of the conventional cell, and run from Γ up to the wave that doubles the primitive cell. A point with * is interpolated, which is least sure for the lowest branches, and can make a real mode imaginary. At ζ = 0 the longitudinal modes have their shift for that direction. The moments make some equivalent directions unlike. Each line is only one of those, and its indices don't say which. Here the interpolation may well make the lowest modes too soft.", "The remaining notes are on the crystal's structure and ground state.", "Without a U, the gap in r²SCAN of a compound with moments on an open d shell can be several times too narrow.", "The ground state leaves out spin–orbit coupling, which is strong on Ru, and can change or remove the moments, and with them the order and any gap."]}, "run_times": {"this_property": ["r²SCAN single point, 118 runs (spin-polarised): from 42 s (32 atoms, 64 k-points) to 3.3 min (64 atoms, 32 k-points) on 16 vCPUs, summing to 2.9 h.", "PBEsol+U single point (32 atoms, 24 k-points, spin-polarised): 19 s on 4 vCPUs (AMD EPYC).", "PBEsol+U single point, 2 runs (32 atoms, spin-polarised): 24 s (90 k-points) and 30 s (96 k-points) on 16 vCPUs (AMD EPYC).", "PBEsol+U relaxation, 2 runs (32 atoms, spin-polarised): 26 s (24 k-points, 7 steps) and 29 s (54 k-points, 2 steps) on 16 vCPUs (AMD EPYC).", "PBEsol+U single point with band energies, 3 runs (32 atoms, 90 k-points, spin-polarised): from 23 s (bands at 10 k-points) to 70 s (bands at 116 k-points) on 16 vCPUs (AMD EPYC), summing to 2.3 min.", "PBEsol+U DFPT permittivity and Born charges with their ground state (32 atoms, 54 k-points, further k-points of its own for the field's response, spin-polarised): 4.5 min on 16 vCPUs (AMD EPYC).", "phonopy, phonon spectrum and thermal properties from given force constants (16 atoms): 21 s on 4 vCPUs (Intel Xeon).", "phonopy, phonon density of states from given force constants (16 atoms): 11 s on 4 vCPUs (Intel Xeon).", "phonopy, phonon dispersion from given force constants (16 atoms): 2 s on 4 vCPUs (Intel Xeon).", "Together these used 49 vCPU-hours."]}}